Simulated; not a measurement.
{"material": "amorphous Ti₆₉Nb₂₀Si₆La₅ oxide", "nominal_atomic_percent": {"La": 1.63, "Nb": 6.5, "O": 67.48, "Si": 1.95, "Ti": 22.44}, "how_its_cells_were_made": "The learned potential PET-MAD-S 1.6 cooled 6 melts of about 99 atoms (starting temperature 2900 to 3200 K) at 64 to 70 K/ps, with its pressure corrected to DFT's, to 45% of their starting temperature, and then to 300 K in a few ps. VASP, in r²SCAN+rVV10 without spin, then relaxed each glass's atoms and volume at 0 K. Springs kept the hot anions from pairing. So fast a quench leaves more disorder than a real glass has, and the composition may really crystallise or unmix.", "cell": "Number 5 of 6. One cell's values scatter about the glass's.", "atoms_in_the_cell": {"La": 2, "Nb": 6, "O": 66, "Si": 2, "Ti": 22}, "structure": {"method": "A learned potential's quench, last relaxed in r²SCAN+rVV10 by our DFT code.", "cubic_cell_side_angstrom": 10.659, "positions_angstrom": {"La": [[7.22, 6.24, 8.27], [5.32, 1.93, 9.49]], "Nb": [[2.01, 9.3, 2.98], [4.45, 3.45, 4.76], [6.97, 10.11, 6.66], [5.27, 9.05, 3.87], [3.27, 0.0, 6.51], [1.15, 0.82, 0.6]], "O": [[8.94, 2.29, 6.0], [0.6, 8.36, 8.21], [8.33, 3.72, 4.08], [5.26, 10.08, 5.83], [0.08, 2.77, 7.88], [3.12, 3.17, 3.26], [8.83, 9.37, 2.45], [5.58, 9.99, 9.12], [2.45, 3.9, 8.25], [0.41, 7.08, 0.52], [1.0, 2.19, 5.47], [0.7, 2.93, 3.03], [1.48, 10.61, 7.09], [7.91, 1.47, 2.29], [6.35, 0.0, 3.4], [5.73, 8.01, 2.41], [9.18, 6.88, 4.7], [4.1, 4.11, 10.09], [6.61, 2.84, 0.79], [7.54, 8.74, 7.89], [4.82, 1.0, 0.92], [2.15, 5.76, 3.87], [2.08, 10.4, 4.64], [0.64, 8.14, 3.65], [9.93, 1.03, 3.85], [8.18, 10.31, 5.36], [3.87, 1.17, 7.71], [7.21, 5.63, 5.85], [0.81, 9.55, 1.39], [5.72, 3.13, 3.11], [5.05, 6.84, 8.92], [1.19, 10.53, 9.64], [3.16, 8.51, 10.35], [9.76, 0.04, 8.03], [1.99, 0.68, 2.35], [3.91, 9.86, 2.95], [6.75, 8.02, 4.91], [7.23, 0.99, 7.67], [1.34, 6.92, 5.88], [2.91, 4.02, 5.82], [0.11, 4.5, 5.29], [8.77, 6.95, 1.4], [2.72, 7.74, 2.13], [3.67, 1.56, 5.08], [10.15, 1.45, 0.79], [9.21, 9.15, 10.29], [8.74, 3.99, 1.39], [0.29, 4.31, 10.43], [6.03, 2.97, 5.75], [8.42, 4.23, 7.54], [6.8, 8.05, 10.53], [8.91, 5.62, 9.77], [7.49, 0.57, 10.46], [2.19, 2.28, 0.06], [2.34, 6.15, 9.44], [6.34, 5.38, 0.98], [0.04, 5.44, 2.63], [8.76, 2.65, 9.42], [7.19, 5.95, 3.21], [3.81, 8.01, 4.77], [2.41, 5.16, 1.12], [3.52, 9.0, 7.54], [0.35, 5.37, 7.76], [4.71, 5.31, 4.66], [5.63, 4.41, 8.03], [3.3, 6.29, 7.13]], "Si": [[7.57, 6.66, 4.64], [0.56, 9.98, 8.25]], "Ti": [[9.17, 1.75, 7.77], [10.03, 2.82, 4.37], [8.35, 2.05, 0.49], [2.25, 4.01, 10.08], [9.91, 5.45, 0.91], [1.23, 3.73, 6.61], [9.81, 4.34, 8.83], [8.43, 0.09, 3.48], [2.25, 7.07, 0.5], [0.25, 6.48, 4.36], [3.27, 6.37, 5.28], [1.8, 4.46, 2.69], [4.38, 8.58, 9.07], [7.66, 3.76, 5.84], [2.06, 1.61, 4.02], [4.14, 5.17, 8.52], [6.89, 7.0, 1.45], [1.5, 6.81, 7.76], [7.42, 9.52, 9.69], [5.93, 1.47, 2.15], [9.86, 8.54, 1.13], [7.1, 4.21, 2.25]]}}, "density": {"method": "The volume that VASP's r²SCAN+rVV10 gave after the learned potential's quench.", "known_error": "It was 4% from the measured density (root mean square) in 45 oxide glasses and dense films.", "g_per_cm3": 4.11}, "thermal_conductivity": {"method": "Calculated by the harmonic theory of Allen and Feldman, in r²SCAN+rVV10 without spin, by our plane-wave PAW DFT code. That relaxed the cell's atoms again at its volume, to 0.003 eV/Å, and found its force constants by perturbation theory, at 500 eV and Γ. They were interpolated to 4×4×4 wavevectors, with the long-ranged forces of the Born charges. A mode's diffusivity sums its couplings to the others by the heat flux, and we gave that sum's delta function a Gaussian's standard deviation of 1.2 meV, which is four spacings of the lower half of the modes. The modes have Bose–Einstein statistics, and the structure is frozen at every temperature. Anharmonicity, the long free paths of sound waves, any electrons' heat and a film's interfaces are left out.", "known_error": "It usually reads low, and it failed its check on films. For about 55 bulk oxide glasses at room temperature, it gave a median 0.8 of the measured value, and 0.65 to 1.1 for eight in ten. About a quarter of those were measured as diffusivities, which we multiplied by our own heat capacities. For 19 oxide and nitride films the median was 0.8 too, but that range was 0.5 to 1.6, and it predicted the changes between one laboratory's films no better than assuming none. In–Zn and In–Ga–Zn oxides read 0.45 to 0.75, and no oxide of Hf or Zr could be checked. Other temperatures are nearly unchecked, and the cold values can be much lower still, as Si₃N₄'s was at 100 K.", "at_300_k_w_per_m_k": 1.0, "along_x_y_and_z_at_300_k_w_per_m_k": [0.897, 1.04, 1.06], "by_temperature_w_per_m_k": {"100 K": 0.461, "150 K": 0.665, "200 K": 0.814, "250 K": 0.922, "300 K": 1.0, "400 K": 1.1, "500 K": 1.16, "600 K": 1.19}}, "dielectric_response": {"method": "Perturbation theory in r²SCAN+rVV10 by our DFT code, on a shifted 2×2×2 mesh, with the ions' part from the harmonic modes at Γ. One soft mode can dominate that part in a cell.", "known_error": "These weren't themselves checked against measurements. In 356 oxide cells both constants were a median 2% above those of a method in VASP, whose static constant erred by about 25% against measured oxides. That one was 1.6 to 1.8 times too high for five of nine films with much La or Zr, and only 0.4 to 0.6 of the four highest measured constants, those of Nb₂O₅, SrTa₂O₆, LaLuO₃ and a bismuth borate.", "electronic_dielectric_constant": 5.02, "static_dielectric_constant": 28.9, "mean_born_charges_e": {"La": 4.5, "Nb": 6.48, "O": -2.6, "Si": 4.33, "Ti": 5.22}}, "run_times": ["r²SCAN+rVV10 relaxation, perturbation theory with a field and Allen–Feldman sums in our DFT code (98 atoms): 478 s on 16 vCPUs (AMD EPYC)."]}